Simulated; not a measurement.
{"formula": "Zr2Cu2Sn", "space_group": "P4/mbm", "property": "electric field gradients and quadrupole couplings", "method": {"name": "r²SCAN", "program": "dft", "known_error": "In our tests on 74 crystals, 83 quadrupole couplings of various elements lay typically 10% from the measured ones, and within 25% four times in five, though small ones can be far off."}, "notes": ["The gradients are for atoms at rest. Vzz is the tensor's principal value of largest size. A coupling is the size of eQVzz/h, for the isotope's tabulated quadrupole moment Q (Stone, IAEA, INDC(NDS)-0833, 2021).", "Spin–orbit coupling is left out, which can move the gradients at and beside Sn. In our tests it moved some heavy elements' by next to nothing, and Bi's in Bi₂Se₃ by over half."], "caution": "Some of these results are doubtful; see the notes after them.", "values": {"sites": {"Zr": {"Vzz_1e21_V_per_m2": -10.2, "asymmetry": 0.44, "isotope": "91Zr", "quadrupole_coupling_size_MHz": 43.3, "highest_NQR_line_MHz": 12.6}, "Cu": {"Vzz_1e21_V_per_m2": 4.34, "asymmetry": 0.92, "Vzz_axis": "at right angles to c", "isotope": "63Cu", "quadrupole_coupling_size_MHz": 23.1, "highest_NQR_line_MHz": 13.1}, "Sn": {"Vzz_1e21_V_per_m2": 1.95, "asymmetry": 0.0}}}, "structure": {"cell": {"a": 6.726, "c": 3.992}, "sites": [["Zr", "4g", 0.166, 0.666, 0], ["Cu", "4h", 0.3739, 0.8739, 0.5], ["Sn", "2b", 0, 0, 0.5]], "relaxed_in": "r²SCAN", "starting_structure": "a calculated one from the Alexandria database"}, "ground_state": {"method": "r²SCAN", "program": "dft", "energy_above_hull_meV_per_atom": 44, "magnetic_order": "none"}, "notes_on_the_results": {"notes": ["By Löwdin's projections, Cu's d orbitals hold 9.66 electrons, and dxy + dx²−y² − (dxz + dyz)/2 − dz² is −0.01, with z along the axis of Vzz. These counts move charge from anions to cations, so they compare only between sites with like neighbours, and to about 0.03 electron. A positive imbalance makes Vzz more positive, but uneven p orbitals, which aren't counted, often outweigh it.", "At Zr and Sn, a coarser mesh of k-points may change the gradient by up to a quarter, or by 0.04 × 10²¹ V/m² where it is small.", "Where the asymmetry is near 1, Vzz's sign and axis say little."]}, "run_times": {"this_property": ["r²SCAN single point with electric field gradients (10 atoms, 2,200 k-points): 26 s on 16 vCPUs (Intel Xeon).", "r²SCAN single point with electric field gradients (10 atoms, 1,024 k-points): 58 s on 4 vCPUs (Intel Xeon).", "r²SCAN single point (10 atoms, 504 k-points): 54 s on 4 vCPUs (Intel Xeon).", "Together these used 14 vCPU-minutes."]}}